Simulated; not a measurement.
{"formula": "Mn2RhPt9", "space_group": "P4/mmm", "property": "altermagnetism and spin splitting", "method": {"name": "r²SCAN", "program": "dft", "known_error": "Its classing of a given order agreed with a second analysis for all 137 antiferromagnets in our tests, so it is as sure as the calculated order and structure."}, "notes": ["The values leave out spin–orbit coupling.", "The remaining notes are on the crystal's structure and ground state.", "The magnetic orders were compared without spin–orbit coupling, which is strong on Rh, and can change which is lowest.", "r²SCAN can give a metal moments that are too large, or that the real one lacks, and can choose the wrong order."], "structure": {"cell": {"a": 3.912, "c": 11.739}, "sites": [["Mn", "2g", 0, 0, 0.3329], ["Rh", "1a", 0, 0, 0], ["Pt", "1c", 0.5, 0.5, 0], ["Pt", "2e", 0, 0.5, 0.5], ["Pt", "2h", 0.5, 0.5, 0.3347], ["Pt", "4i", 0, 0.5, 0.1681]], "relaxed_in": "r²SCAN", "starting_structure": "a calculated one from the Alexandria database"}, "values": {"is_altermagnet": false, "largest_spin_moment_within_a_sphere_μB": 4.11}, "ground_state": {"method": "r²SCAN", "program": "dft", "energy_above_hull_meV_per_atom": 10, "magnetic_order": "antiferromagnetic"}, "notes_on_the_results": {"notes": ["In the calculated order, spins are opposed in 4/5 of the Mn–Mn pairs at 3.91 Å and in half at 5.54 Å. The real crystal's pattern can be another.", "It isn't an altermagnet, since a translation takes one spin's atoms to the other's, which makes the two spins' bands the same at every k-point. None of the orders that were searched is one."]}}